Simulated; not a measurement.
{"material": "amorphous Hf₀.₇Tb₀.₃O₁.₈₅ on GaN", "family": "amorphous insulators on GaN and silicon carbide", "design": {"channel": "GaN", "host": "Hf", "guest": "Tb", "share": 0.3, "nitrogen": 0}, "what": "one periodic stack of amorphous Hf₀.₇Tb₀.₃O₁.₈₅ and GaN(0001), with two interfaces", "formula": "Ga120Hf28Tb12H18N120O83", "method": "Quenched from the melt with the learned potential PET-MAD, and partly relaxed in r²SCAN (our DFT code) with the channel's inner planes held. The barriers use this stack's line-up, HSE06 edges for the channel, and dielectric-dependent PBE0 edges for the vibrating glass. The channel is two mirrored halves, whose backs are capped with hydrogen and face each other across a gap.", "check_against_measurements": {"summary": "Barriers for holes were compared with 18 photoemission values from three groups, mostly of simple oxides on GaN. A change of insulator within one group's values was 0.63 eV off, against 1.03 eV for predicting no change, but among the metal oxides alone it was hardly better than predicting no change. Barriers for electrons failed the same check (1.6 eV off, no better than no change), and oxynitrides, the interface's own dipole and the other properties are unchecked.", "properties": {"barrier for holes": {"bar": "missed, with an error in a change of 0.63 eV, where 0.5 was allowed and predicting no change gives 1.03", "least_change_taken_as_resolved": "0.65 eV"}}, "failed": {"barrier for electrons": "an error in a change of 1.63 eV, against a bar of 0.50 and 1.60 for predicting no change"}}, "known_limit": "Against 12 measured cases on GaN and SiC, ten of this method's conduction edges were within about 0.8 eV, as often high as low. MgO's was about 3 eV too low, and that of an oxide of Al and Ti 1.5 eV too high. So a change in the barrier for electrons between insulators was no better than predicting none. Where our DFT code holds a lanthanide's 4f shell in the core, it uses pslibrary's PAW files with an added f projector. That projector was set by agreement with VASP, so a repeat in VASP isn't wholly independent.", "caveats": ["The learned potential treated Tb as Y. DFT has Tb with its 4f shell in the core, so the edges leave out any 4f levels.", "By our own rule, a cell is partly crystallised if its cations' strongest Bragg peak is over half a perfect crystal's. Glassy ones have 0.15 to 0.4 of it, and some lie between.", "The hybrid's gaps of these glasses can miss those of real films by about 2 eV either way. Silica's is 9.9 eV against a measured 8.9 (Afanas'ev and Stesmans, 2000), and MgO's barriers on GaN are 2.3 eV for holes and 0.1 for electrons, against a measured 1.2 and 2.8 (Supardan and colleagues, 2019)."], "against_photoemission": "This very pair wasn't compared. In the check's HfO₂ on GaN, the barrier for holes is 0.31 eV above the median of 2 series of measurements (whose values span 1.3 eV). This design may miss by another amount.", "quench_ps": 13.8, "partly_crystallised": false, "strongest_bragg_peak_of_the_cations": 0.272, "barriers_ev": {"electrons": 2.384, "holes": 0.516}, "r2scan_gap_at_one_k_point_ev": 2.23, "largest_force_left_ev_angstrom": 0.108, "structure_from_learned_potential": {"lattice_angstrom": [[9.567, 5.524, 0.0], [-9.567, 5.524, 0.0], [0.0, 0.0, 47.511]], "sites_fractional": [["Ga", 0.0072, 0.5011, 0.5902], ["Ga", 0.1703, 0.8334, 0.583], ["Ga", 0.0038, 0.9996, 0.5921], ["Ga", 0.1747, 0.3376, 0.5936], ["Ga", 0.3402, 0.6679, 0.5909], ["Ga", 0.3429, 0.1689, 0.5916], ["Ga", 0.5032, 0.4991, 0.5921], ["Ga", 0.6707, 0.8321, 0.5904], ["Ga", 0.5027, 0.9975, 0.5911], ["Ga", 0.6744, 0.3388, 0.5897], ["Ga", 0.8374, 0.6631, 0.59], ["Ga", 0.8354, 0.167, 0.5831], ["N", 0.1728, 0.6674, 0.5764], ["N", 0.3377, 0.0005, 0.5767], ["N", 0.171, 0.1675, 0.5792], ["N", 0.3363, 0.5009, 0.5771], ["N", 0.5053, 0.8335, 0.5769], ["N", 0.5068, 0.3343, 0.5765], ["N", 0.6717, 0.6659, 0.5774], ["N", 0.8372, 0.0002, 0.5768], ["N", 0.6679, 0.1669, 0.5765], ["N", 0.8423, 0.5019, 0.576], ["N", 0.0025, 0.8328, 0.5765], ["N", 0.006, 0.3331, 0.5775], ["Ga", 0.1678, 0.6653, 0.5349], ["Ga", 0.3356, 0.0024, 0.5351], ["Ga", 0.1675, 0.1674, 0.5372], ["Ga", 0.334, 0.4999, 0.5364], ["Ga", 0.5005, 0.833, 0.536], ["Ga", 0.5009, 0.3342, 0.536], ["Ga", 0.6663, 0.6655, 0.5362], ["Ga", 0.8335, 0.9981, 0.5352], ["Ga", 0.6652, 0.1668, 0.5351], ["Ga", 0.8341, 0.5003, 0.5355], ["Ga", 0.9986, 0.8332, 0.5351], ["Ga", 0.0032, 0.335, 0.5354], ["N", 0.0, 0.5, 0.5224], ["N", 0.1667, 0.8333, 0.5224], ["N", 0.0, 0.0, 0.5224], ["N", 0.1667, 0.3333, 0.5224], ["N", 0.3333, 0.6667, 0.5224], ["N", 0.3333, 0.1667, 0.5224], ["N", 0.5, 0.5, 0.5224], ["N", 0.6667, 0.8333, 0.5224], ["N", 0.5, 0.0, 0.5224], ["N", 0.6667, 0.3333, 0.5224], ["N", 0.8333, 0.6667, 0.5224], ["N", 0.8333, 0.1667, 0.5224], ["Ga", 0.0, 0.5, 0.4812], ["Ga", 0.1667, 0.8333, 0.4812], ["Ga", 0.0, 0.0, 0.4812], ["Ga", 0.1667, 0.3333, 0.4812], ["Ga", 0.3333, 0.6667, 0.4812], ["Ga", 0.3333, 0.1667, 0.4812], ["Ga", 0.5, 0.5, 0.4812], ["Ga", 0.6667, 0.8333, 0.4812], ["Ga", 0.5, 0.0, 0.4812], ["Ga", 0.6667, 0.3333, 0.4812], ["Ga", 0.8333, 0.6667, 0.4812], ["Ga", 0.8333, 0.1667, 0.4812], ["N", 0.1667, 0.6667, 0.4677], ["N", 0.3333, 1.0, 0.4677], ["N", 0.1667, 0.1667, 0.4677], ["N", 0.3333, 0.5, 0.4677], ["N", 0.5, 0.8333, 0.4677], ["N", 0.5, 0.3333, 0.4677], ["N", 0.6667, 0.6667, 0.4677], ["N", 0.8333, 1.0, 0.4677], ["N", 0.6667, 0.1667, 0.4677], ["N", 0.8333, 0.5, 0.4677], ["N", 0.0, 0.8333, 0.4677], ["N", 1.0, 0.3333, 0.4677], ["Ga", 0.1667, 0.6667, 0.4266], ["Ga", 0.3333, 1.0, 0.4266], ["Ga", 0.1667, 0.1667, 0.4266], ["Ga", 0.3333, 0.5, 0.4266], ["Ga", 0.5, 0.8333, 0.4266], ["Ga", 0.5, 0.3333, 0.4266], ["Ga", 0.6667, 0.6667, 0.4266], ["Ga", 0.8333, 1.0, 0.4266], ["Ga", 0.6667, 0.1667, 0.4266], ["Ga", 0.8333, 0.5, 0.4266], ["Ga", 0.0, 0.8333, 0.4266], ["Ga", 1.0, 0.3333, 0.4266], ["N", 0.0, 0.5, 0.4131], ["N", 0.1667, 0.8333, 0.4131], ["N", 0.0, 0.0, 0.4131], ["N", 0.1667, 0.3333, 0.4131], ["N", 0.3333, 0.6667, 0.4131], ["N", 0.3333, 0.1667, 0.4131], ["N", 0.5, 0.5, 0.4131], ["N", 0.6667, 0.8333, 0.4131], ["N", 0.5, 0.0, 0.4131], ["N", 0.6667, 0.3333, 0.4131], ["N", 0.8333, 0.6667, 0.4131], ["N", 0.8333, 0.1667, 0.4131], ["Ga", 0.0, 0.5, 0.3719], ["Ga", 0.1667, 0.8333, 0.3719], ["Ga", 0.0, 0.0, 0.3719], ["Ga", 0.1667, 0.3333, 0.3719], ["Ga", 0.3333, 0.6667, 0.3719], ["Ga", 0.3333, 0.1667, 0.3719], ["Ga", 0.5, 0.5, 0.3719], ["Ga", 0.6667, 0.8333, 0.3719], ["Ga", 0.5, 0.0, 0.3719], ["Ga", 0.6667, 0.3333, 0.3719], ["Ga", 0.8333, 0.6667, 0.3719], ["Ga", 0.8333, 0.1667, 0.3719], ["N", 0.1667, 0.6667, 0.3584], ["N", 0.3333, 1.0, 0.3584], ["N", 0.1667, 0.1667, 0.3584], ["N", 0.3333, 0.5, 0.3584], ["N", 0.5, 0.8333, 0.3584], ["N", 0.5, 0.3333, 0.3584], ["N", 0.6667, 0.6667, 0.3584], ["N", 0.8333, 1.0, 0.3584], ["N", 0.6667, 0.1667, 0.3584], ["N", 0.8333, 0.5, 0.3584], ["N", 0.0, 0.8333, 0.3584], ["N", 1.0, 0.3333, 0.3584], ["H", 0.3333, 1.0, 0.3369], ["H", 0.1667, 0.1667, 0.3369], ["H", 0.3333, 0.5, 0.3369], ["H", 0.5, 0.8333, 0.3369], ["H", 0.6667, 0.6667, 0.3369], ["H", 0.6667, 0.1667, 0.3369], ["H", 0.8333, 0.5, 0.3369], ["H", 0.0, 0.8333, 0.3369], ["H", 1.0, 0.3333, 0.3369], ["Ga", 0.995, 0.4997, 0.0], ["Ga", 0.165, 0.8338, 0.9995], ["Ga", 0.9942, 0.0016, 0.0032], ["Ga", 0.1604, 0.3348, 0.9997], ["Ga", 0.3305, 0.6681, 0.9986], ["Ga", 0.3278, 0.1643, 0.9984], ["Ga", 0.4916, 0.4986, 0.9981], ["Ga", 0.66, 0.8335, 0.0033], ["Ga", 0.4955, 0.9969, 0.0024], ["Ga", 0.6584, 0.328, 0.9981], ["Ga", 0.8272, 0.666, 0.0005], ["Ga", 0.8254, 0.166, 0.0011], ["N", 0.1634, 0.666, 0.0128], ["N", 0.3279, 0.9996, 0.0136], ["N", 0.1646, 0.1692, 0.0129], ["N", 0.3268, 0.5007, 0.0131], ["N", 0.4928, 0.8297, 0.0149], ["N", 0.4936, 0.3326, 0.0122], ["N", 0.661, 0.6643, 0.0131], ["N", 0.8269, 0.0005, 0.0152], ["N", 0.6595, 0.166, 0.0145], ["N", 0.8255, 0.4976, 0.0122], ["N", 0.996, 0.8323, 0.0134], ["N", 0.9953, 0.3343, 0.0138], ["Ga", 0.1668, 0.6665, 0.0542], ["Ga", 0.3323, 0.0003, 0.0546], ["Ga", 0.1678, 0.1681, 0.0545], ["Ga", 0.3328, 0.5005, 0.0541], ["Ga", 0.4983, 0.8323, 0.0555], ["Ga", 0.4993, 0.3332, 0.0536], ["Ga", 0.6655, 0.6653, 0.0546], ["Ga", 0.8326, 0.0008, 0.0557], ["Ga", 0.6659, 0.1672, 0.055], ["Ga", 0.832, 0.499, 0.0541], ["Ga", 1.0, 0.8326, 0.0548], ["Ga", 0.0001, 0.3337, 0.0547], ["N", 0.0, 0.5, 0.0681], ["N", 0.1667, 0.8333, 0.0681], ["N", 0.0, 0.0, 0.0681], ["N", 0.1667, 0.3333, 0.0681], ["N", 0.3333, 0.6667, 0.0681], ["N", 0.3333, 0.1667, 0.0681], ["N", 0.5, 0.5, 0.0681], ["N", 0.6667, 0.8333, 0.0681], ["N", 0.5, 0.0, 0.0681], ["N", 0.6667, 0.3333, 0.0681], ["N", 0.8333, 0.6667, 0.0681], ["N", 0.8333, 0.1667, 0.0681], ["Ga", 0.0, 0.5, 0.1093], ["Ga", 0.1667, 0.8333, 0.1093], ["Ga", 0.0, 0.0, 0.1093], ["Ga", 0.1667, 0.3333, 0.1093], ["Ga", 0.3333, 0.6667, 0.1093], ["Ga", 0.3333, 0.1667, 0.1093], ["Ga", 0.5, 0.5, 0.1093], ["Ga", 0.6667, 0.8333, 0.1093], ["Ga", 0.5, 0.0, 0.1093], ["Ga", 0.6667, 0.3333, 0.1093], ["Ga", 0.8333, 0.6667, 0.1093], ["Ga", 0.8333, 0.1667, 0.1093], ["N", 0.1667, 0.6667, 0.1228], ["N", 0.3333, 1.0, 0.1228], ["N", 0.1667, 0.1667, 0.1228], ["N", 0.3333, 0.5, 0.1228], ["N", 0.5, 0.8333, 0.1228], ["N", 0.5, 0.3333, 0.1228], ["N", 0.6667, 0.6667, 0.1228], ["N", 0.8333, 1.0, 0.1228], ["N", 0.6667, 0.1667, 0.1228], ["N", 0.8333, 0.5, 0.1228], ["N", 0.0, 0.8333, 0.1228], ["N", 1.0, 0.3333, 0.1228], ["Ga", 0.1667, 0.6667, 0.164], ["Ga", 0.3333, 1.0, 0.164], ["Ga", 0.1667, 0.1667, 0.164], ["Ga", 0.3333, 0.5, 0.164], ["Ga", 0.5, 0.8333, 0.164], ["Ga", 0.5, 0.3333, 0.164], ["Ga", 0.6667, 0.6667, 0.164], ["Ga", 0.8333, 1.0, 0.164], ["Ga", 0.6667, 0.1667, 0.164], ["Ga", 0.8333, 0.5, 0.164], ["Ga", 0.0, 0.8333, 0.164], ["Ga", 1.0, 0.3333, 0.164], ["N", 0.0, 0.5, 0.1775], ["N", 0.1667, 0.8333, 0.1775], ["N", 0.0, 0.0, 0.1775], ["N", 0.1667, 0.3333, 0.1775], ["N", 0.3333, 0.6667, 0.1775], ["N", 0.3333, 0.1667, 0.1775], ["N", 0.5, 0.5, 0.1775], ["N", 0.6667, 0.8333, 0.1775], ["N", 0.5, 0.0, 0.1775], ["N", 0.6667, 0.3333, 0.1775], ["N", 0.8333, 0.6667, 0.1775], ["N", 0.8333, 0.1667, 0.1775], ["Ga", 0.0, 0.5, 0.2187], ["Ga", 0.1667, 0.8333, 0.2187], ["Ga", 0.0, 0.0, 0.2187], ["Ga", 0.1667, 0.3333, 0.2187], ["Ga", 0.3333, 0.6667, 0.2187], ["Ga", 0.3333, 0.1667, 0.2187], ["Ga", 0.5, 0.5, 0.2187], ["Ga", 0.6667, 0.8333, 0.2187], ["Ga", 0.5, 0.0, 0.2187], ["Ga", 0.6667, 0.3333, 0.2187], ["Ga", 0.8333, 0.6667, 0.2187], ["Ga", 0.8333, 0.1667, 0.2187], ["N", 0.1667, 0.6667, 0.2321], ["N", 0.3333, 1.0, 0.2321], ["N", 0.1667, 0.1667, 0.2321], ["N", 0.3333, 0.5, 0.2321], ["N", 0.5, 0.8333, 0.2321], ["N", 0.5, 0.3333, 0.2321], ["N", 0.6667, 0.6667, 0.2321], ["N", 0.8333, 1.0, 0.2321], ["N", 0.6667, 0.1667, 0.2321], ["N", 0.8333, 0.5, 0.2321], ["N", 0.0, 0.8333, 0.2321], ["N", 1.0, 0.3333, 0.2321], ["H", 0.3333, 1.0, 0.2536], ["H", 0.1667, 0.1667, 0.2536], ["H", 0.3333, 0.5, 0.2536], ["H", 0.5, 0.8333, 0.2536], ["H", 0.6667, 0.6667, 0.2536], ["H", 0.6667, 0.1667, 0.2536], ["H", 0.8333, 0.5, 0.2536], ["H", 0.0, 0.8333, 0.2536], ["H", 1.0, 0.3333, 0.2536], ["O", 0.7935, 0.3383, 0.6796], ["O", 0.4986, 0.3182, 0.6777], ["O", 0.3769, 0.6904, 0.6849], ["Hf", 0.4659, 0.5903, 0.7086], ["O", 0.0207, 0.6657, 0.8981], ["O", 0.71, 0.8661, 0.9107], ["Tb", 0.5304, 0.8476, 0.6572], ["Hf", 0.5169, 0.8409, 0.9359], ["O", 0.4116, 0.6968, 0.8015], ["Hf", 0.822, 0.7975, 0.6505], ["Tb", 0.5719, 0.1895, 0.6559], ["O", 0.9859, 0.509, 0.9603], ["Hf", 0.0313, 0.4817, 0.878], ["Hf", 0.3231, 0.7248, 0.767], ["O", 0.4876, 0.9782, 0.9637], ["O", 0.6578, 0.722, 0.6842], ["O", 0.8963, 0.4437, 0.7895], ["Hf", 0.3538, 0.2872, 0.8787], ["Tb", 0.5916, 0.1409, 0.7674], ["Hf", 0.823, 0.3075, 0.8242], ["O", 0.0329, 0.5119, 0.6284], ["O", 0.6343, 0.2847, 0.8066], ["O", 0.702, 0.8554, 0.7911], ["Hf", 0.8325, 0.8284, 0.8275], ["O", 0.1373, 0.4736, 0.9124], ["Hf", 0.8502, 0.0224, 0.7699], ["O", 0.6597, 0.8442, 0.9639], ["O", 0.0281, 0.2158, 0.759], ["O", 0.9278, 0.6735, 0.7393], ["O", 0.5719, 0.9341, 0.865], ["O", 0.3776, 0.4019, 0.7331], ["Tb", 0.28, 0.4876, 0.8202], ["O", 0.5822, 0.1898, 0.7234], ["Hf", 0.0509, 0.8645, 0.8804], ["O", 0.7353, 0.0776, 0.7456], ["O", 0.8637, 0.6142, 0.6867], ["O", 0.7522, 0.1188, 0.8022], ["O", 0.3419, 0.6814, 0.6295], ["O", 0.8615, 0.998, 0.8532], ["O", 0.4494, 0.6892, 0.7422], ["O", 0.2164, 0.1584, 0.682], ["O", 0.9542, 0.1574, 0.9168], ["O", 0.9492, 0.2847, 0.8604], ["O", 0.6258, 0.2969, 0.9599], ["O", 0.6713, 0.2014, 0.8605], ["Tb", 0.7837, 0.0874, 0.8837], ["Tb", 0.4034, 0.2247, 0.7177], ["Hf", 0.4673, 0.0411, 0.8703], ["O", 0.158, 0.0853, 0.8834], ["O", 0.1713, 0.7298, 0.7952], ["O", 0.4826, 0.2064, 0.9009], ["Tb", 0.5722, 0.9045, 0.8197], ["O", 0.9355, 0.1667, 0.6975], ["Hf", 0.0296, 0.3969, 0.7684], ["O", 0.8927, 0.3618, 0.734], ["O", 0.1465, 0.3419, 0.96], ["O", 0.1233, 0.5945, 0.7456], ["O", 0.4568, 0.6665, 0.9092], ["O", 0.252, 0.3544, 0.8562], ["O", 0.6381, 0.612, 0.7344], ["O", 0.0707, 0.5504, 0.6801], ["Hf", 0.9713, 0.5447, 0.7155], ["Hf", 0.3219, 0.5017, 0.9353], ["O", 0.4435, 0.9243, 0.7711], ["O", 0.8821, 0.9196, 0.7376], ["Hf", 0.9623, 0.3216, 0.938], ["O", 0.7828, 0.673, 0.7995], ["O", 0.2374, 0.2421, 0.8052], ["O", 0.4185, 0.1993, 0.8486], ["O", 0.3139, 0.1321, 0.9588], ["Hf", 0.8281, 0.8561, 0.9428], ["O", 0.2372, 0.4668, 0.7734], ["Tb", 0.9533, 0.657, 0.7842], ["O", 0.4868, 0.476, 0.6292], ["Tb", 0.5796, 0.6407, 0.7774], ["O", 0.8223, 0.1912, 0.9638], ["O", 0.1556, 0.8165, 0.9609], ["O", 0.6268, 0.0446, 0.6799], ["Tb", 0.0522, 0.1738, 0.8359], ["O", 0.3996, 0.9497, 0.8299], ["O", 0.9401, 0.889, 0.685], ["Hf", 0.8151, 0.737, 0.7155], ["O", 0.4632, 0.5041, 0.9608], ["O", 0.3185, 0.4476, 0.6803], ["O", 0.2485, 0.8935, 0.8751], ["O", 0.374, 0.1741, 0.6292], ["O", 0.8708, 0.4732, 0.8521], ["Hf", 0.6234, 0.6943, 0.8803], ["O", 0.7208, 0.3509, 0.6273], ["Hf", 0.3479, 0.3158, 0.6533], ["Tb", 0.132, 0.1312, 0.931], ["O", 0.8444, 0.6497, 0.6296], ["O", 0.3034, 0.3297, 0.9162], ["O", 0.4775, 0.4729, 0.8072], ["O", 0.1808, 0.1147, 0.7367], ["O", 0.5544, 0.4846, 0.8803], ["O", 0.0372, 0.8195, 0.8367], ["O", 0.4153, 0.2223, 0.7689], ["Hf", 0.2395, 0.2751, 0.7635], ["O", 0.8554, 0.365, 0.9076], ["O", 0.9967, 0.8763, 0.9209], ["O", 0.6195, 0.7373, 0.841], ["O", 0.6792, 0.827, 0.6292], ["O", 0.8266, 0.751, 0.8719], ["O", 0.5208, 0.0004, 0.9125], ["Hf", 0.4526, 0.285, 0.8093], ["O", 0.9657, 0.9509, 0.6284], ["O", 0.8356, 0.6869, 0.9594], ["O", 0.9721, 0.0096, 0.9648], ["O", 0.9633, 1.0, 0.8031], ["O", 0.1872, 0.6073, 0.8499], ["O", 0.3514, 0.6835, 0.9586], ["Hf", 0.0437, 0.0762, 0.7047], ["Hf", 0.8776, 0.4983, 0.6531], ["Hf", 0.2239, 0.5363, 0.6581], ["O", 0.1912, 0.3603, 0.6322], ["Hf", 0.0024, 0.6784, 0.9402], ["O", 0.5126, 0.0006, 0.6288], ["Tb", 0.6988, 0.3876, 0.8824], ["Hf", 0.4827, 0.1355, 0.9412], ["O", 0.0322, 0.3402, 0.8106], ["Hf", 0.21, 0.7896, 0.8354], ["Hf", 0.7632, 0.1778, 0.708]]}, "structure_after_r2scan": {"lattice_angstrom": [[9.567, 5.524, 0.0], [-9.567, 5.524, 0.0], [0.0, 0.0, 47.511]], "sites_fractional": [["Ga", 0.0071, 0.5017, 0.5904], ["Ga", 0.1704, 0.8336, 0.5836], ["Ga", 0.0038, 0.9993, 0.5923], ["Ga", 0.1746, 0.3383, 0.5938], ["Ga", 0.3403, 0.668, 0.5912], ["Ga", 0.3425, 0.169, 0.5922], ["Ga", 0.5026, 0.4986, 0.5923], ["Ga", 0.6711, 0.8318, 0.5906], ["Ga", 0.5029, 0.9978, 0.5916], ["Ga", 0.6748, 0.3385, 0.5904], ["Ga", 0.8371, 0.6634, 0.5898], ["Ga", 0.8358, 0.1671, 0.5839], ["N", 0.1731, 0.6679, 0.5764], ["N", 0.3379, 0.0008, 0.5769], ["N", 0.171, 0.1678, 0.5792], ["N", 0.3364, 0.5012, 0.5771], ["N", 0.5059, 0.834, 0.577], ["N", 0.5072, 0.3341, 0.5768], ["N", 0.6711, 0.6655, 0.5772], ["N", 0.8377, 0.0005, 0.5769], ["N", 0.6684, 0.1672, 0.5767], ["N", 0.8418, 0.5014, 0.5761], ["N", 0.0028, 0.8328, 0.5764], ["N", 0.0058, 0.3336, 0.5776], ["Ga", 0.168, 0.6656, 0.5352], ["Ga", 0.3357, 0.0024, 0.5355], ["Ga", 0.1676, 0.1676, 0.5375], ["Ga", 0.3341, 0.5, 0.5366], ["Ga", 0.5005, 0.8331, 0.5363], ["Ga", 0.5009, 0.3342, 0.5364], ["Ga", 0.666, 0.6654, 0.5364], ["Ga", 0.8336, 0.9983, 0.5355], ["Ga", 0.6652, 0.167, 0.5355], ["Ga", 0.834, 0.5001, 0.5357], ["Ga", 0.9987, 0.8332, 0.5353], ["Ga", 0.0031, 0.3349, 0.5357], ["N", 0.0, 0.5, 0.5224], ["N", 0.1667, 0.8333, 0.5224], ["N", 0.0, 0.0, 0.5224], ["N", 0.1667, 0.3333, 0.5224], ["N", 0.3333, 0.6667, 0.5224], ["N", 0.3333, 0.1667, 0.5224], ["N", 0.5, 0.5, 0.5224], ["N", 0.6667, 0.8333, 0.5224], ["N", 0.5, 0.0, 0.5224], ["N", 0.6667, 0.3333, 0.5224], ["N", 0.8333, 0.6667, 0.5224], ["N", 0.8333, 0.1667, 0.5224], ["Ga", 0.0, 0.5, 0.4812], ["Ga", 0.1667, 0.8333, 0.4812], ["Ga", 0.0, 0.0, 0.4812], ["Ga", 0.1667, 0.3333, 0.4812], ["Ga", 0.3333, 0.6667, 0.4812], ["Ga", 0.3333, 0.1667, 0.4812], ["Ga", 0.5, 0.5, 0.4812], ["Ga", 0.6667, 0.8333, 0.4812], ["Ga", 0.5, 0.0, 0.4812], ["Ga", 0.6667, 0.3333, 0.4812], ["Ga", 0.8333, 0.6667, 0.4812], ["Ga", 0.8333, 0.1667, 0.4812], ["N", 0.1667, 0.6667, 0.4677], ["N", 0.3333, 1.0, 0.4677], ["N", 0.1667, 0.1667, 0.4677], ["N", 0.3333, 0.5, 0.4677], ["N", 0.5, 0.8333, 0.4677], ["N", 0.5, 0.3333, 0.4677], ["N", 0.6667, 0.6667, 0.4677], ["N", 0.8333, 1.0, 0.4677], ["N", 0.6667, 0.1667, 0.4677], ["N", 0.8333, 0.5, 0.4677], ["N", 0.0, 0.8333, 0.4677], ["N", 1.0, 0.3333, 0.4677], ["Ga", 0.1667, 0.6667, 0.4266], ["Ga", 0.3333, 1.0, 0.4266], ["Ga", 0.1667, 0.1667, 0.4266], ["Ga", 0.3333, 0.5, 0.4266], ["Ga", 0.5, 0.8333, 0.4266], ["Ga", 0.5, 0.3333, 0.4266], ["Ga", 0.6667, 0.6667, 0.4266], ["Ga", 0.8333, 1.0, 0.4266], ["Ga", 0.6667, 0.1667, 0.4266], ["Ga", 0.8333, 0.5, 0.4266], ["Ga", 0.0, 0.8333, 0.4266], ["Ga", 1.0, 0.3333, 0.4266], ["N", 0.0, 0.5, 0.4131], ["N", 0.1667, 0.8333, 0.4131], ["N", 0.0, 0.0, 0.4131], ["N", 0.1667, 0.3333, 0.4131], ["N", 0.3333, 0.6667, 0.4131], ["N", 0.3333, 0.1667, 0.4131], ["N", 0.5, 0.5, 0.4131], ["N", 0.6667, 0.8333, 0.4131], ["N", 0.5, 0.0, 0.4131], ["N", 0.6667, 0.3333, 0.4131], ["N", 0.8333, 0.6667, 0.4131], ["N", 0.8333, 0.1667, 0.4131], ["Ga", 0.0, 0.5, 0.3719], ["Ga", 0.1667, 0.8333, 0.3719], ["Ga", 0.0, 0.0, 0.3719], ["Ga", 0.1667, 0.3333, 0.3719], ["Ga", 0.3333, 0.6667, 0.3719], ["Ga", 0.3333, 0.1667, 0.3719], ["Ga", 0.5, 0.5, 0.3719], ["Ga", 0.6667, 0.8333, 0.3719], ["Ga", 0.5, 0.0, 0.3719], ["Ga", 0.6667, 0.3333, 0.3719], ["Ga", 0.8333, 0.6667, 0.3719], ["Ga", 0.8333, 0.1667, 0.3719], ["N", 0.1667, 0.6667, 0.3584], ["N", 0.3333, 1.0, 0.3584], ["N", 0.1667, 0.1667, 0.3584], ["N", 0.3333, 0.5, 0.3584], ["N", 0.5, 0.8333, 0.3584], ["N", 0.5, 0.3333, 0.3584], ["N", 0.6667, 0.6667, 0.3584], ["N", 0.8333, 1.0, 0.3584], ["N", 0.6667, 0.1667, 0.3584], ["N", 0.8333, 0.5, 0.3584], ["N", 0.0, 0.8333, 0.3584], ["N", 1.0, 0.3333, 0.3584], ["H", 0.3333, 1.0, 0.3369], ["H", 0.1667, 0.1667, 0.3369], ["H", 0.3333, 0.5, 0.3369], ["H", 0.5, 0.8333, 0.3369], ["H", 0.6667, 0.6667, 0.3369], ["H", 0.6667, 0.1667, 0.3369], ["H", 0.8333, 0.5, 0.3369], ["H", 0.0, 0.8333, 0.3369], ["H", 1.0, 0.3333, 0.3369], ["Ga", 0.9957, 0.5005, 0.9999], ["Ga", 0.1656, 0.8342, 0.9995], ["Ga", 0.9945, 0.0018, 0.003], ["Ga", 0.1612, 0.3359, 0.9997], ["Ga", 0.3315, 0.6688, 0.9985], ["Ga", 0.3289, 0.1647, 0.9984], ["Ga", 0.4923, 0.4989, 0.9981], ["Ga", 0.6606, 0.834, 0.0032], ["Ga", 0.4963, 0.9973, 0.0022], ["Ga", 0.6593, 0.3285, 0.9984], ["Ga", 0.8274, 0.666, 0.0004], ["Ga", 0.8263, 0.1667, 0.0011], ["N", 0.1644, 0.6665, 0.0129], ["N", 0.3287, 0.9999, 0.0137], ["N", 0.1652, 0.1696, 0.0128], ["N", 0.3278, 0.5015, 0.0132], ["N", 0.4936, 0.8303, 0.0149], ["N", 0.4943, 0.333, 0.0123], ["N", 0.6616, 0.6648, 0.0132], ["N", 0.8276, 0.0011, 0.0152], ["N", 0.6602, 0.1662, 0.0146], ["N", 0.8264, 0.4983, 0.0124], ["N", 0.9965, 0.8326, 0.0134], ["N", 0.9962, 0.3353, 0.0139], ["Ga", 0.167, 0.6666, 0.0541], ["Ga", 0.3324, 0.0003, 0.0545], ["Ga", 0.1679, 0.1683, 0.0543], ["Ga", 0.3328, 0.5006, 0.054], ["Ga", 0.4983, 0.8325, 0.0553], ["Ga", 0.4993, 0.3333, 0.0536], ["Ga", 0.6656, 0.6654, 0.0545], ["Ga", 0.8325, 0.0007, 0.0556], ["Ga", 0.666, 0.1672, 0.0549], ["Ga", 0.832, 0.499, 0.0541], ["Ga", 0.9999, 0.8327, 0.0546], ["Ga", 0.0001, 0.334, 0.0546], ["N", 0.0, 0.5, 0.0681], ["N", 0.1667, 0.8333, 0.0681], ["N", 0.0, 0.0, 0.0681], ["N", 0.1667, 0.3333, 0.0681], ["N", 0.3333, 0.6667, 0.0681], ["N", 0.3333, 0.1667, 0.0681], ["N", 0.5, 0.5, 0.0681], ["N", 0.6667, 0.8333, 0.0681], ["N", 0.5, 0.0, 0.0681], ["N", 0.6667, 0.3333, 0.0681], ["N", 0.8333, 0.6667, 0.0681], ["N", 0.8333, 0.1667, 0.0681], ["Ga", 0.0, 0.5, 0.1093], ["Ga", 0.1667, 0.8333, 0.1093], ["Ga", 0.0, 0.0, 0.1093], ["Ga", 0.1667, 0.3333, 0.1093], ["Ga", 0.3333, 0.6667, 0.1093], ["Ga", 0.3333, 0.1667, 0.1093], ["Ga", 0.5, 0.5, 0.1093], ["Ga", 0.6667, 0.8333, 0.1093], ["Ga", 0.5, 0.0, 0.1093], ["Ga", 0.6667, 0.3333, 0.1093], ["Ga", 0.8333, 0.6667, 0.1093], ["Ga", 0.8333, 0.1667, 0.1093], ["N", 0.1667, 0.6667, 0.1228], ["N", 0.3333, 1.0, 0.1228], ["N", 0.1667, 0.1667, 0.1228], ["N", 0.3333, 0.5, 0.1228], ["N", 0.5, 0.8333, 0.1228], ["N", 0.5, 0.3333, 0.1228], ["N", 0.6667, 0.6667, 0.1228], ["N", 0.8333, 1.0, 0.1228], ["N", 0.6667, 0.1667, 0.1228], ["N", 0.8333, 0.5, 0.1228], ["N", 0.0, 0.8333, 0.1228], ["N", 1.0, 0.3333, 0.1228], ["Ga", 0.1667, 0.6667, 0.164], ["Ga", 0.3333, 1.0, 0.164], ["Ga", 0.1667, 0.1667, 0.164], ["Ga", 0.3333, 0.5, 0.164], ["Ga", 0.5, 0.8333, 0.164], ["Ga", 0.5, 0.3333, 0.164], ["Ga", 0.6667, 0.6667, 0.164], ["Ga", 0.8333, 1.0, 0.164], ["Ga", 0.6667, 0.1667, 0.164], ["Ga", 0.8333, 0.5, 0.164], ["Ga", 0.0, 0.8333, 0.164], ["Ga", 1.0, 0.3333, 0.164], ["N", 0.0, 0.5, 0.1775], ["N", 0.1667, 0.8333, 0.1775], ["N", 0.0, 0.0, 0.1775], ["N", 0.1667, 0.3333, 0.1775], ["N", 0.3333, 0.6667, 0.1775], ["N", 0.3333, 0.1667, 0.1775], ["N", 0.5, 0.5, 0.1775], ["N", 0.6667, 0.8333, 0.1775], ["N", 0.5, 0.0, 0.1775], ["N", 0.6667, 0.3333, 0.1775], ["N", 0.8333, 0.6667, 0.1775], ["N", 0.8333, 0.1667, 0.1775], ["Ga", 0.0, 0.5, 0.2187], ["Ga", 0.1667, 0.8333, 0.2187], ["Ga", 0.0, 0.0, 0.2187], ["Ga", 0.1667, 0.3333, 0.2187], ["Ga", 0.3333, 0.6667, 0.2187], ["Ga", 0.3333, 0.1667, 0.2187], ["Ga", 0.5, 0.5, 0.2187], ["Ga", 0.6667, 0.8333, 0.2187], ["Ga", 0.5, 0.0, 0.2187], ["Ga", 0.6667, 0.3333, 0.2187], ["Ga", 0.8333, 0.6667, 0.2187], ["Ga", 0.8333, 0.1667, 0.2187], ["N", 0.1667, 0.6667, 0.2321], ["N", 0.3333, 1.0, 0.2321], ["N", 0.1667, 0.1667, 0.2321], ["N", 0.3333, 0.5, 0.2321], ["N", 0.5, 0.8333, 0.2321], ["N", 0.5, 0.3333, 0.2321], ["N", 0.6667, 0.6667, 0.2321], ["N", 0.8333, 1.0, 0.2321], ["N", 0.6667, 0.1667, 0.2321], ["N", 0.8333, 0.5, 0.2321], ["N", 0.0, 0.8333, 0.2321], ["N", 1.0, 0.3333, 0.2321], ["H", 0.3333, 1.0, 0.2536], ["H", 0.1667, 0.1667, 0.2536], ["H", 0.3333, 0.5, 0.2536], ["H", 0.5, 0.8333, 0.2536], ["H", 0.6667, 0.6667, 0.2536], ["H", 0.6667, 0.1667, 0.2536], ["H", 0.8333, 0.5, 0.2536], ["H", 0.0, 0.8333, 0.2536], ["H", 1.0, 0.3333, 0.2536], ["O", 0.7959, 0.3504, 0.6818], ["O", 0.4971, 0.3255, 0.6781], ["O", 0.3737, 0.6922, 0.6847], ["Hf", 0.4645, 0.5925, 0.7087], ["O", 0.0192, 0.6635, 0.8981], ["O", 0.7093, 0.8682, 0.9109], ["Tb", 0.5347, 0.8494, 0.6577], ["Hf", 0.5188, 0.8423, 0.9357], ["O", 0.4155, 0.6994, 0.8007], ["Hf", 0.8234, 0.7955, 0.6509], ["Tb", 0.5707, 0.192, 0.6573], ["O", 0.9854, 0.5107, 0.9605], ["Hf", 0.0332, 0.4835, 0.8781], ["Hf", 0.3206, 0.7249, 0.7669], ["O", 0.4889, 0.9793, 0.9637], ["O", 0.6562, 0.7281, 0.6838], ["O", 0.8938, 0.4478, 0.7899], ["Hf", 0.3552, 0.2909, 0.879], ["Tb", 0.5909, 0.143, 0.7672], ["Hf", 0.8219, 0.3101, 0.8243], ["O", 0.0335, 0.5151, 0.6284], ["O", 0.6317, 0.2838, 0.807], ["O", 0.7047, 0.8577, 0.7912], ["Hf", 0.8328, 0.8301, 0.8273], ["O", 0.1384, 0.4752, 0.9126], ["Hf", 0.8498, 0.0263, 0.7704], ["O", 0.6597, 0.8421, 0.964], ["O", 0.0261, 0.2201, 0.7596], ["O", 0.9195, 0.6711, 0.7385], ["O", 0.5687, 0.9332, 0.8653], ["O", 0.3771, 0.4061, 0.7335], ["Tb", 0.2799, 0.491, 0.8207], ["O", 0.5788, 0.188, 0.7225], ["Hf", 0.051, 0.865, 0.8805], ["O", 0.7317, 0.0749, 0.7452], ["O", 0.8634, 0.6257, 0.6849], ["O", 0.7563, 0.1231, 0.8015], ["O", 0.3426, 0.6832, 0.6294], ["O", 0.8561, 0.9974, 0.853], ["O", 0.4451, 0.6904, 0.7416], ["O", 0.2153, 0.1599, 0.6825], ["O", 0.9554, 0.1588, 0.917], ["O", 0.9484, 0.2863, 0.8606], ["O", 0.627, 0.2963, 0.9604], ["O", 0.6705, 0.2032, 0.8603], ["Tb", 0.7814, 0.0905, 0.8841], ["Tb", 0.3999, 0.2258, 0.7182], ["Hf", 0.4661, 0.0423, 0.8704], ["O", 0.1572, 0.0845, 0.8839], ["O", 0.1722, 0.7281, 0.7957], ["O", 0.4828, 0.2083, 0.9011], ["Tb", 0.5734, 0.9077, 0.8196], ["O", 0.9401, 0.1772, 0.6979], ["Hf", 0.0272, 0.4008, 0.7689], ["O", 0.8853, 0.3612, 0.7353], ["O", 0.1475, 0.3453, 0.9604], ["O", 0.116, 0.5955, 0.7452], ["O", 0.4568, 0.6676, 0.9094], ["O", 0.2509, 0.3565, 0.8571], ["O", 0.6364, 0.6164, 0.7338], ["O", 0.0688, 0.5554, 0.6802], ["Hf", 0.9617, 0.541, 0.7152], ["Hf", 0.3232, 0.5028, 0.9353], ["O", 0.4418, 0.9245, 0.7714], ["O", 0.8837, 0.9242, 0.7376], ["Hf", 0.9638, 0.323, 0.9379], ["O", 0.7817, 0.6741, 0.7995], ["O", 0.2368, 0.247, 0.8053], ["O", 0.4166, 0.1999, 0.8488], ["O", 0.3161, 0.1329, 0.9591], ["Hf", 0.8272, 0.8554, 0.9425], ["O", 0.2357, 0.4721, 0.7735], ["Tb", 0.9548, 0.6622, 0.7836], ["O", 0.4855, 0.4766, 0.6293], ["Tb", 0.5782, 0.6419, 0.7776], ["O", 0.8255, 0.1919, 0.964], ["O", 0.1542, 0.8163, 0.961], ["O", 0.634, 0.0506, 0.6794], ["Tb", 0.051, 0.1764, 0.8363], ["O", 0.3978, 0.9509, 0.8302], ["O", 0.938, 0.8964, 0.685], ["Hf", 0.8136, 0.7428, 0.7152], ["O", 0.4642, 0.5036, 0.9609], ["O", 0.3148, 0.4493, 0.6804], ["O", 0.2476, 0.8934, 0.8757], ["O", 0.3697, 0.1738, 0.6297], ["O", 0.8731, 0.4761, 0.8521], ["Hf", 0.6225, 0.697, 0.8798], ["O", 0.7211, 0.3499, 0.6279], ["Hf", 0.3444, 0.3168, 0.6538], ["Tb", 0.1322, 0.1296, 0.9308], ["O", 0.8453, 0.6493, 0.6288], ["O", 0.3041, 0.3307, 0.9166], ["O", 0.4776, 0.4727, 0.8078], ["O", 0.178, 0.1186, 0.7374], ["O", 0.5527, 0.487, 0.8805], ["O", 0.0363, 0.8209, 0.8368], ["O", 0.4148, 0.2254, 0.7688], ["Hf", 0.2381, 0.2803, 0.7638], ["O", 0.8552, 0.3641, 0.9077], ["O", 0.9955, 0.8733, 0.921], ["O", 0.6172, 0.737, 0.8405], ["O", 0.6817, 0.8263, 0.629], ["O", 0.8245, 0.7512, 0.8722], ["O", 0.5253, 0.0049, 0.9126], ["Hf", 0.45, 0.2843, 0.8094], ["O", 0.9673, 0.9485, 0.6285], ["O", 0.8342, 0.6859, 0.9596], ["O", 0.97, 0.0071, 0.9648], ["O", 0.9644, 0.0017, 0.8032], ["O", 0.1888, 0.6103, 0.8503], ["O", 0.3538, 0.6846, 0.9589], ["Hf", 0.0419, 0.0805, 0.7053], ["Hf", 0.8786, 0.503, 0.6532], ["Hf", 0.2224, 0.5405, 0.6584], ["O", 0.1892, 0.3615, 0.6321], ["Hf", 0.0014, 0.6791, 0.9401], ["O", 0.5133, 0.0033, 0.6292], ["Tb", 0.7004, 0.3924, 0.8825], ["Hf", 0.4846, 0.137, 0.9411], ["O", 0.0328, 0.3459, 0.8109], ["Hf", 0.2092, 0.7916, 0.8357], ["Hf", 0.7639, 0.1801, 0.7086]]}, "definitions": "The barrier for holes is the channel's valence edge less the insulator's, and that for electrons is the insulator's conduction edge less the channel's. By our own rule, the glass's valence edge passes over one filled level for every 20 anions, which in oxides usually puts it 0.2 to 0.7 eV under the highest, and with nitrogen can put it further. Its conduction edge passes over up to as many empty levels that are spread over fewer than ten atoms.", "run_times": ["r²SCAN and HSE06 on the channel's crystal in our DFT code (4 atoms): 11 s on 16 vCPUs (Intel Xeon).", "melt, quench and vibrations of the glass with PET-MAD, 6 runs (97 atoms): 1,595 to 2,672 s each on 4 vCPUs (AMD EPYC).", "r²SCAN relaxation of the glass in our DFT code, 6 runs (97 atoms): 107 to 1,004 s each on 16 vCPUs (AMD EPYC, Intel Xeon).", "levels of the glass in our DFT code, once with HSE06 and twice with dielectric-dependent PBE0, 6 runs (97 atoms): 552 to 1,578 s each on 16 vCPUs (AMD EPYC, Intel Xeon).", "melt and quench of the insulator on the channel with PET-MAD, 10 runs (291 atoms): 1,401 to 2,386 s each on 16 vCPUs (AMD EPYC).", "r²SCAN relaxation of the stack in our DFT code, 10 runs (381 atoms): 451 to 1,040 s each on 16 vCPUs (AMD EPYC, Intel Xeon)."]}